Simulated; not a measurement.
{"formula": "SrCd2Sb2", "space_group": "P-3m1", "property": "surface energy and band edges", "of": {"face": "(1 0 -1 1)", "termination": "Cd, with Sb at 0.78 Å beneath it as cut"}, "method": {"name": "r²SCAN+rVV10 on a slab, with HSE06 for the band edges that are marked so", "program": "dft", "known_error": "In our tests on ten faces, ionisation energies were on average 0.4 eV off in HSE06 and 0.8 in r²SCAN, and up to 1.1 and 1.7 too low (MgO), and seven faces' affinities 0.3 and 0.4 eV off on average, and up to 0.9 and 1.2; the surface energy is untested."}, "notes": ["The cut breaks 4.8 Cd–Sb (2.88 Å) and 4.8 Sr–Sb (3.36 Å) bonds per nm², besides 9.6 Sr–Cd (3.97 Å) and 2.4 Cd–Cd (3.41 Å) contacts, for the two new faces together.", "The slab is bare and stoichiometric. A learned potential (PET-OMat) chose its cut and starting positions, from which r²SCAN+rVV10 relaxed it, with its middle held. A reconstruction may have been missed.", "The remaining notes are on the crystal's structure and ground state.", "The ground state's two gaps alone don't show whether spin–orbit coupling has inverted the bands.", "With spin–orbit coupling a gap in r²SCAN+rVV10 is usually too narrow, unless the bands are inverted, so it needn't be nearer the real one than the gap without."], "caution": "Some of these results are doubtful; see the notes after them.", "values": {"surface_energy_J_per_m2": 0.47, "ionisation_energy_eV": 3.88, "electron_affinity_eV": 3.51, "ionisation_energy_hse06_eV": 3.93, "electron_affinity_hse06_eV": 3.29, "gap_at_face_eV": 0.38, "tensile_surface_stress_averaged_over_directions_N_per_m": 0.2, "outer_atoms_move_out_from_slab_middle_A": {"Cd": -0.65}}, "structure": {"cell": {"a": 4.723, "c": 7.816}, "sites": [["Sr", "1a", 0, 0, 0], ["Cd", "2d", "1/3", "2/3", 0.3691], ["Sb", "2d", "1/3", "2/3", 0.7496]], "relaxed_in": "r²SCAN+rVV10", "starting_structure": "a measured one from the Crystallography Open Database", "slab": {"atoms": 30, "thickness_A": 21.7, "surface_cell": {"a": 4.72, "b": 9.13, "gamma": 75.0}}}, "ground_state": {"method": "r²SCAN+rVV10", "program": "dft", "energy_above_hull_meV_per_atom": 0, "magnetic_order": "none"}, "notes_on_the_results": {"notes": ["The values leave out spin–orbit coupling, which takes the crystal's gap from 0.38 to 0.16 eV, and can move both band edges. If it inverts the bands, the real face may have states that cross the gap.", "The remaining notes are on the crystal's structure and ground state.", "In r²SCAN+rVV10, a gap as narrow as this crystal's is often half the real one, or less."]}, "run_times": {"this_property": ["The learned potential PET-OMat, first guess at the structure, which DFT may not use (5 atoms): 8 s on 4 vCPUs (AMD EPYC).", "The learned potential PET-OMat, screening and relaxations of candidate slabs, 3 runs (at most 128 atoms): from 27 s (1 face) to 3.3 min (12 faces) on 16 vCPUs, summing to 4.7 min.", "r²SCAN+rVV10 relaxation in a fixed cell, 2 runs (cell with vacuum): 23 s (10 atoms, 25 k-points, 4 steps) and 51 s (20 atoms, 15 k-points, 5 steps) on 4 vCPUs.", "r²SCAN+rVV10 relaxation in a fixed cell, 6 runs (cell with vacuum): from 8 s (15 atoms, 25 k-points, 2 steps) to 2.4 min (80 atoms, 6 k-points, 4 steps) on 16 vCPUs, summing to 5.5 min.", "r²SCAN+rVV10 single point, 9 runs: from 5 s (5 atoms, 180 k-points) to 79 s (20 atoms, 36 k-points, cell with vacuum) on 4 vCPUs, summing to 4.0 min.", "r²SCAN+rVV10 single point, 7 runs (cell with vacuum): from 18 s (30 atoms, 8 k-points) to 58 s (40 atoms, 18 k-points) on 16 vCPUs, summing to 4.4 min.", "r²SCAN+rVV10 single point with band energies, 4 runs (cell with vacuum): from 10 s (15 atoms, 36 k-points, bands at 12 k-points) to 98 s (80 atoms, 9 k-points, bands at 12 k-points) on 16 vCPUs, summing to 3.7 min.", "r²SCAN+rVV10 single point with band energies (5 atoms, 144 k-points, bands at 1 k-point): 11 s on 4 vCPUs (AMD EPYC).", "HSE06 single point with band energies (5 atoms, 144 k-points, bands at 3 k-points): 19 s on 16 vCPUs (AMD EPYC).", "HSE06 single point, 4 runs (cell with vacuum): from 21 s (10 atoms, 16 k-points) to 7.1 min (60 atoms, 4 k-points) on 16 vCPUs (Intel Xeon), summing to 12 min.", "Together these used 8.6 vCPU-hours.", "These runs were for 4 cuts of its faces together."]}}